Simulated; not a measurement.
{"formula": "Ba2SbSe3", "space_group": "Immm", "property": "electric field gradients and quadrupole couplings", "method": {"name": "r²SCAN+rVV10", "program": "dft", "known_error": "In our tests on 74 crystals, 83 quadrupole couplings of various elements lay typically 10% from the measured ones, and within 25% four times in five, though small ones can be far off."}, "notes": ["The gradients are for atoms at rest. Vzz is the tensor's principal value of largest size. A coupling is the size of eQVzz/h, for the isotope's tabulated quadrupole moment Q (Stone, IAEA, INDC(NDS)-0833, 2021). A site's number counts its element's sites in the structure's order.", "Spin–orbit coupling is left out, which can move the gradients at and beside Sb. In our tests it moved some heavy elements' by next to nothing, and Bi's in Bi₂Se₃ by over half."], "caution": "Some of these results are doubtful; see the notes after them.", "values": {"sites": {"Ba": {"Vzz_1e21_V_per_m2": 3.5, "asymmetry": 0.07, "isotope": "137Ba", "quadrupole_coupling_size_MHz": 20.0, "highest_NQR_line_MHz": 9.99}, "Sb": {"Vzz_1e21_V_per_m2": -26.0, "asymmetry": 0.45, "Vzz_axis": "along a", "isotope": "121Sb", "quadrupole_coupling_size_MHz": 341, "highest_NQR_line_MHz": 98.6}, "Se1": {"Vzz_1e21_V_per_m2": 26.5, "asymmetry": 0.34}, "Se2": {"Vzz_1e21_V_per_m2": 11.7, "asymmetry": 0.05}}}, "structure": {"cell": {"a": 4.215, "b": 5.366, "c": 17.257}, "sites": [["Ba", "4i", 0, 0, 0.3521], ["Sb", "2a", 0, 0, 0], ["Se", "2d", 0.5, 0, 0.5], ["Se", "4i", 0, 0, 0.165]], "relaxed_in": "r²SCAN+rVV10", "starting_structure": "a calculated one from the Alexandria database"}, "ground_state": {"method": "r²SCAN+rVV10", "program": "dft", "energy_above_hull_meV_per_atom": 99, "magnetic_order": "none"}, "notes_on_the_results": {"notes": ["By Löwdin's projections, Sb's p orbital along the axis of Vzz holds 1.17 electrons, and the two across it 0.78 each on average. These counts move charge from anions to cations, so they compare only between sites with like neighbours, and to about 0.03 electron. In our tests such counts followed large changes of a gradient, but not always those of about 10%.", "At Ba, Se1 and Se2, a coarser mesh of k-points may change the gradient by up to a quarter, or by 0.04 × 10²¹ V/m² where it is small."]}, "run_times": {"this_property": ["r²SCAN+rVV10 single point with electric field gradients, 2 runs (6 atoms): 20 s (2,160 k-points) and 22 s (960 k-points) on 16 vCPUs (Intel Xeon).", "r²SCAN+rVV10 single point (6 atoms, 480 k-points): 40 s on 4 vCPUs (Intel Xeon).", "Together these used 14 vCPU-minutes."]}}